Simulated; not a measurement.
{"formula": "K2MoI2Cl4", "space_group": "C2/m", "property": "magnetic ground state among collinear orders", "method": {"name": "r²SCAN+U+rVV10 (U = 2.7 eV on Mo)", "program": "dft", "known_error": "On oxides and halides with a U in our tests, it told rightly whether a magnet has a net moment or is an antiferromagnet in 158 of 184, missed measured ordered moments by 0.3 μB on average, and gave an order to 10 of 11 that really have none. Its competing phases and elements may have used any of our builds. Put on one zero, their energies agreed within 0.13 meV per atom in nine of ten, but about one magnetic run in fifty ended in another state."}, "notes": ["The moments are spins alone, and a site's is that within a sphere whose radius is about 0.4 of its atom's shortest bond. That holds only a third to three quarters of a 4d or 5d ion's spin.", "The values with spin–orbit coupling rest on a further run, with no atom moved and the spins started along c. All the others leave it out."], "caution": "Some of these results are doubtful; see the notes after them.", "values": {"magnetic_order": "antiferromagnetic", "kind_of_order_is_decided_in_this_method": true, "net_moment_μB_per_formula_unit": 0.0, "site_moments_μB": {"Mo": [1.44, -1.44]}, "with_spin_orbit": {"sizes_of_spin_moments_μB": {"Mo": 1.44}}, "without_it_on_the_same_k_points": {"sizes_of_spin_moments_μB": {"Mo": 1.44}}, "list_of_orders": [{"order": "the ground state's order (spins opposed in none of the Mo–Mo pairs at 7.07 Å, none at 7.26 Å and all at 7.40 Å)", "energy_meV_per_magnetic_atom": -2.7}, {"order": "spins opposed in all of the Mo–Mo pairs at 7.07 Å, none at 7.26 Å and half at 7.40 Å", "energy_meV_per_magnetic_atom": -1.4}, {"order": "spins opposed in all of the Mo–Mo pairs at 7.07 Å, all at 7.26 Å and half at 7.40 Å", "energy_meV_per_magnetic_atom": -1.4}, {"order": "spins opposed in none of the Mo–Mo pairs at 7.07 Å, all at 7.26 Å and all at 7.40 Å", "energy_meV_per_magnetic_atom": -1.2}, {"order": "parallel spins", "energy_meV_per_magnetic_atom": 0}]}, "structure": {"cell": {"a": 12.993, "b": 7.074, "c": 7.261, "beta": 123.14}, "sites": [["K", "4i", 0.2503, 0, 0.8045], ["Mo", "2a", 0, 0, 0], ["I", "4i", 0.2534, 0, 0.3221], ["Cl", "8j", 0.032, 0.2377, 0.8035]], "relaxed_in": "r²SCAN+U+rVV10 (U = 2.7 eV on Mo)", "starting_structure": "a calculated one from the Alexandria database"}, "ground_state": {"method": "r²SCAN+U+rVV10", "program": "dft", "energy_above_hull_meV_per_atom": 98}, "notes_on_the_results": {"notes": ["By their coarse meshes of k-points, the list's energies can be several meV off.", "Spins are parallel out to 7.26 Å, and opposed in all of the Mo–Mo pairs at 7.40 Å and in all at 7.47 Å. The spins form alternating (100) layers, 5.4 Å apart. With its spins parallel, the net moment is 2.00 μB per formula unit, which counts the spin outside the spheres too.", "This is the lowest state found from seven collinear starts. The list's distances and energies, per Mo, are from rougher runs with fewer k-points, on the structure relaxed from parallel spins. With the full k-points, and relaxed only where that promised a gain, this state lies 2.7 meV per Mo below parallel spins. Relaxing this order promised next to no gain, so its structure is the one to which the parallel start relaxed. The list leaves out further states, from −1.2 up.", "The electrons with a U may settle in several states, and this is the lowest that a search found in this cell.", "The gap in r²SCAN+U+rVV10 may be too narrow, but a U on Mo or W can also open a gap in a crystal that is really a metal."]}}